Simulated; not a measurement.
{"material": "amorphous SiO₂/largely crystalline HfO₂ with an oxide layer of 50% Be and 50% Mg", "family": "dipole layers between amorphous silica and largely crystalline hafnia", "design": {"dopant": "Mg", "codopant": "Be", "share": 50}, "added_cations_1e14_per_cm2": {"Be": 3.63, "Mg": 3.63}, "method": "Learned potentials made this structure. NEP89 quenched the two films, and PET-MAD relaxed them, and then, with every mass set to 25 u, melted the middle of the stack at 5000 K, held it at 3200 K for 4.5 ps, cooled it to 1400 K in 9 ps and then to 100 K, and relaxed it. r²SCAN at 500 eV (PAW, Γ point, dipole correction) then relaxed it for up to 12 steps, towards 0.12 eV/Å. Atoms tagged 0 stayed where the potentials put them, and those tagged 2 moved as one body. The undoped stacks' and crystalline oxides' values were calculated beforehand in the DFT code, with the same PAW files. A threshold shift is the vacuum step of a blank, which is the same stack with a layer of HfO₂, less this stack's.", "check_against_measurements": "This method missed its check: for six elements, differences between mean shifts were 0.32 V off, where 0.25 was allowed and predicting no change gives 0.44. That supports a large change's direction, and not its size. The other quantities are unchecked. No measured shift was compared for Be.", "limits": "There is no silicon channel, gate metal or fixed charge, and the layer was put at the interface by hand. The potentials have no explicit long-range electrostatics. PET-MAD's energies favour large dipoles more than r²SCAN's do, so it probably exaggerates differences between layers. The slab's free faces can set its gap. The melt's height is fixed by an assumed volume for each oxide, which the added thickness mostly repeats.", "note": "This is one small glass. Its step scatters from glass to glass by 0.6 to 1.2 V, depending on the layer, so only the mean of many is a prediction. A state's shares are as the DFT code divides it among the atoms, and another division would give other shares.", "zero_of_the_shifts": "The blank only adds HfO₂ to HfO₂, which should shift nothing, yet its vacuum step lies 0.26 ± 0.05 V from that of the stack with no layer, for an unknown cause. So the zero of these shifts is unsure by about that much, and those from the blank were mostly more negative than the measured ones. This layer's mean shift is negative from the blank and positive from the stack with no layer, so the calculation doesn't show which way it moves a threshold.", "threshold_shift_of_all_cells_V": {"mean": -0.134, "standard_error": 0.073, "cells": 125, "mean_from_the_stack_with_no_layer": 0.137}, "r2SCAN": {"vacuum_step_hafnia_less_silica_eV": -0.873, "slab_gap_eV": 4.363, "highest_filled_state_shares": {"Si": 0.03, "O": 0.93, "Hf": 0.01, "Be": 0.02, "Mg": 0.0}, "lowest_empty_state_shares": {"Si": 0.0, "O": 0.4, "Hf": 0.6, "Be": 0.0, "Mg": 0.0}, "threshold_shift_V": -0.653, "largest_force_left_eV_per_angstrom": 0.039, "dopants": {"Be": {"effective_coordination_number": 2.9, "oxygen_bond_angstrom": 1.547, "share_of_its_oxygens_on_Si": 0.92, "share_of_its_oxygens_on_Hf": 0.25}, "Mg": {"effective_coordination_number": 3.99, "oxygen_bond_angstrom": 2.011, "share_of_its_oxygens_on_Si": 0.53, "share_of_its_oxygens_on_Hf": 0.53}}, "Si_O_Si_bridges": 39, "oxygens_on_one_Si": 18, "O_O_bonds": 0}, "structure_from_the_learned_potentials": {"cell_angstrom": [10.5, 10.5, 28.0], "elements": "Si Si O O Si O Si O Si Si O O O O O O Si O O Si O O Si O O O O O Si O O O O Si O O Si Si O O Si O Si Si O O Si Si O O O O O O Si O O O O O O O Si O O Si O Si Si O O Si O O O Hf Hf O Hf Hf O Hf Hf O O O O O O Hf O O O O O O O O O Hf Hf O O O Hf Hf O O O Hf O O O O Hf O Hf O O Hf Hf O Hf Hf Hf Hf O O O O O Hf O Hf O O O O O Hf O O O Hf Be O O O O Mg Be O Mg O O Be Be Mg Mg O", "tags": "1010111100011110001000011011000000011001111000111010100111000110000100011122122211121221221112212221211211121222212111221211212111222211212111221111111111111111", "positions_angstrom": [[7.962, 5.316, 14.24], [3.743, 7.962, 6.342], [0.52, 6.665, 13.07], [6.683, 7.696, 8.237], [9.559, 7.071, 12.494], [1.277, 7.879, 9.643], [2.573, 9.882, 13.842], [2.73, 5.648, 9.404], [7.82, 4.75, 7.395], [2.595, 2.684, 7.672], [5.491, 1.182, 6.508], [0.132, 4.17, 13.781], [4.402, 3.15, 12.789], [2.752, 0.74, 17.539], [3.364, 0.599, 14.656], [7.615, 5.301, 8.914], [2.109, 6.927, 8.652], [10.08, 1.79, 8.508], [6.453, 6.808, 10.625], [6.416, 6.373, 9.122], [4.412, 10.348, 8.471], [3.906, 3.559, 7.991], [4.159, 0.345, 6.934], [1.264, 10.27, 12.93], [4.304, 7.273, 14.668], [9.396, 4.462, 7.232], [5.452, 1.984, 15.64], [4.548, 1.134, 10.857], [6.806, 7.455, 6.625], [1.114, 6.364, 7.52], [6.284, 1.548, 9.005], [2.072, 2.208, 9.108], [2.573, 7.153, 5.49], [4.028, 4.717, 9.112], [5.128, 5.672, 8.459], [8.605, 5.71, 12.689], [10.222, 8.292, 9.783], [6.64, 1.864, 7.44], [7.368, 5.939, 6.37], [10.412, 3.834, 10.09], [0.116, 0.212, 11.877], [2.313, 4.796, 12.578], [1.252, 5.31, 13.697], [9.496, 8.738, 6.697], [3.752, 9.564, 6.042], [1.523, 3.654, 6.998], [4.909, 0.56, 15.169], [0.526, 2.412, 9.697], [4.233, 4.035, 10.592], [0.493, 5.216, 5.302], [6.42, 5.79, 14.156], [6.892, 3.44, 7.162], [8.585, 6.142, 15.467], [9.544, 8.254, 8.259], [1.056, 6.641, 5.928], [9.551, 7.093, 10.783], [10.15, 9.592, 10.743], [8.074, 3.724, 14.605], [3.296, 7.754, 7.907], [2.926, 1.389, 6.781], [8.011, 1.134, 7.042], [0.595, 1.486, 11.027], [3.852, 4.529, 12.211], [10.473, 7.84, 5.745], [5.292, 7.533, 6.01], [9.605, 1.288, 7.014], [10.063, 10.273, 6.632], [5.358, 0.339, 9.738], [0.107, 3.94, 6.294], [7.954, 8.522, 6.155], [10.096, 2.412, 5.906], [5.299, 6.796, 13.542], [0.686, 5.824, 18.97], [0.685, 9.041, 19.084], [1.908, 3.986, 20.881], [8.627, 0.485, 22.263], [7.219, 2.448, 16.365], [4.626, 7.491, 20.687], [3.38, 0.488, 22.272], [6.041, 2.237, 21.162], [3.296, 9.131, 18.73], [9.752, 2.387, 14.152], [1.414, 2.192, 17.091], [9.878, 3.99, 20.676], [7.378, 0.726, 17.589], [9.877, 0.488, 20.68], [4.676, 2.241, 22.639], [5.789, 9.278, 19.05], [4.626, 0.491, 20.684], [0.794, 5.738, 21.162], [0.766, 1.971, 15.257], [8.387, 1.337, 15.16], [8.624, 2.698, 17.962], [9.875, 7.489, 20.677], [1.907, 7.49, 20.882], [8.134, 9.045, 15.667], [9.925, 2.24, 22.637], [7.485, 9.238, 22.686], [7.484, 5.733, 22.691], [1.756, 9.272, 17.357], [6.041, 9.238, 21.164], [5.976, 7.472, 17.146], [5.313, 2.186, 18.965], [2.234, 2.238, 22.698], [9.788, 7.552, 18.595], [9.28, 0.693, 18.52], [3.413, 5.684, 18.651], [2.235, 9.238, 22.697], [0.449, 2.284, 18.996], [3.379, 7.488, 22.274], [7.156, 0.487, 20.871], [4.626, 3.995, 20.687], [1.906, 0.488, 20.884], [2.973, 3.647, 17.324], [0.794, 2.237, 21.166], [5.84, 5.753, 19.101], [6.955, 9.256, 17.162], [8.64, 5.862, 18.324], [9.926, 9.234, 22.637], [8.63, 7.484, 22.263], [9.748, 4.198, 18.597], [7.483, 2.235, 22.685], [4.483, 0.322, 18.541], [4.492, 7.427, 18.522], [0.793, 9.237, 21.165], [1.958, 5.509, 17.242], [7.157, 3.988, 20.872], [5.964, 8.102, 12.74], [6.237, 4.147, 17.061], [2.098, 8.901, 15.096], [7.153, 7.486, 20.879], [3.379, 3.987, 22.273], [9.925, 5.735, 22.634], [8.629, 3.985, 22.261], [0.433, 4.12, 17.005], [0.188, 0.326, 17.231], [4.676, 5.738, 22.648], [8.558, 9.155, 18.511], [2.233, 5.738, 22.693], [4.766, 4.091, 18.464], [2.907, 7.417, 16.962], [0.252, 7.76, 16.862], [4.678, 9.24, 22.643], [6.039, 5.735, 21.17], [6.156, 8.226, 11.153], [4.586, 5.924, 12.383], [1.94, 5.848, 15.107], [9.398, 0.772, 12.824], [3.66, 9.273, 12.861], [7.107, 5.892, 17.09], [2.935, 7.457, 15.315], [6.074, 9.576, 10.445], [9.57, 7.828, 15.259], [9.093, 8.358, 13.285], [5.897, 10.358, 14.059], [5.128, 9.374, 13.122], [4.502, 2.446, 11.454], [8.033, 10.128, 14.034], [9.091, 5.098, 10.475], [5.083, 10.168, 16.592]]}, "structure_after_r2SCAN": {"cell_angstrom": [10.5, 10.5, 28.0], "elements": "Si Si O O Si O Si O Si Si O O O O O O Si O O Si O O Si O O O O O Si O O O O Si O O Si Si O O Si O Si Si O O Si Si O O O O O O Si O O O O O O O Si O O Si O Si Si O O Si O O O Hf Hf O Hf Hf O Hf Hf O O O O O O Hf O O O O O O O O O Hf Hf O O O Hf Hf O O O Hf O O O O Hf O Hf O O Hf Hf O Hf Hf Hf Hf O O O O O Hf O Hf O O O O O Hf O O O Hf Be O O O O Mg Be O Mg O O Be Be Mg Mg O", "tags": "1010111100011110001000011011000000011001111000111010100111000110000100011122122211121221221112212221211211121222212111221211212111222211212111221111111111111111", "positions_angstrom": [[7.781, 5.336, 13.998], [3.743, 7.962, 6.342], [0.338, 6.706, 12.916], [6.683, 7.696, 8.237], [9.389, 7.084, 12.308], [1.284, 7.887, 9.642], [2.361, 9.838, 13.61], [2.732, 5.647, 9.397], [7.82, 4.75, 7.395], [2.595, 2.684, 7.672], [5.491, 1.182, 6.508], [-0.083, 4.198, 13.518], [4.203, 3.186, 12.779], [2.53, 0.729, 17.204], [3.116, 0.596, 14.374], [7.615, 5.301, 8.914], [2.109, 6.927, 8.652], [10.08, 1.79, 8.508], [6.458, 6.818, 10.616], [6.416, 6.373, 9.122], [4.412, 10.348, 8.471], [3.906, 3.559, 7.991], [4.159, 0.345, 6.934], [0.987, 10.189, 12.815], [4.093, 7.243, 14.481], [9.396, 4.462, 7.232], [5.182, 1.989, 15.397], [4.543, 1.153, 10.86], [6.806, 7.455, 6.625], [1.114, 6.364, 7.52], [6.284, 1.548, 9.005], [2.072, 2.208, 9.108], [2.573, 7.153, 5.49], [4.028, 4.717, 9.112], [5.128, 5.672, 8.459], [8.444, 5.712, 12.457], [10.222, 8.286, 9.73], [6.64, 1.864, 7.44], [7.368, 5.939, 6.37], [10.426, 3.861, 10.038], [-0.058, 0.226, 11.726], [2.126, 4.82, 12.358], [1.052, 5.317, 13.472], [9.496, 8.738, 6.697], [3.752, 9.564, 6.042], [1.523, 3.654, 6.998], [4.663, 0.581, 14.872], [0.529, 2.434, 9.677], [4.193, 3.983, 10.558], [0.493, 5.216, 5.302], [6.238, 5.793, 13.923], [6.892, 3.44, 7.162], [8.417, 6.187, 15.188], [9.544, 8.254, 8.259], [1.056, 6.641, 5.928], [9.502, 7.078, 10.632], [10.045, 9.635, 10.57], [7.869, 3.746, 14.34], [3.296, 7.754, 7.907], [2.926, 1.389, 6.781], [8.011, 1.134, 7.042], [0.569, 1.513, 11.005], [3.687, 4.542, 12.12], [10.473, 7.84, 5.745], [5.292, 7.533, 6.01], [9.605, 1.288, 7.014], [10.063, 10.273, 6.632], [5.344, 0.36, 9.736], [0.107, 3.94, 6.294], [7.954, 8.522, 6.155], [10.096, 2.412, 5.906], [5.107, 6.815, 13.366], [0.453, 5.807, 18.636], [0.433, 9.042, 18.749], [1.66, 3.973, 20.53], [8.38, 0.472, 21.912], [6.971, 2.444, 16.074], [4.379, 7.478, 20.337], [3.133, 0.474, 21.922], [5.794, 2.224, 20.812], [3.069, 9.136, 18.416], [9.522, 2.405, 13.868], [1.189, 2.172, 16.762], [9.631, 3.976, 20.326], [7.127, 0.711, 17.271], [9.63, 0.475, 20.33], [4.429, 2.227, 22.288], [5.551, 9.266, 18.706], [4.379, 0.478, 20.334], [0.547, 5.724, 20.812], [0.543, 1.958, 14.928], [8.151, 1.357, 14.856], [8.402, 2.678, 17.625], [9.628, 7.475, 20.327], [1.66, 7.476, 20.532], [7.871, 9.084, 15.323], [9.678, 2.227, 22.286], [7.238, 9.225, 22.336], [7.237, 5.72, 22.341], [1.535, 9.265, 17.055], [5.794, 9.224, 20.814], [5.746, 7.464, 16.82], [5.102, 2.175, 18.625], [1.987, 2.224, 22.348], [9.552, 7.537, 18.255], [9.049, 0.662, 18.175], [3.194, 5.654, 18.36], [1.988, 9.225, 22.347], [0.217, 2.264, 18.653], [3.132, 7.474, 21.924], [6.909, 0.474, 20.52], [4.379, 3.982, 20.336], [1.659, 0.474, 20.534], [2.751, 3.613, 17.018], [0.546, 2.224, 20.816], [5.617, 5.743, 18.747], [6.707, 9.246, 16.826], [8.419, 5.841, 18.001], [9.678, 9.22, 22.286], [8.383, 7.471, 21.913], [9.515, 4.178, 18.253], [7.236, 2.222, 22.335], [4.258, 0.318, 18.2], [4.258, 7.417, 18.194], [0.546, 9.223, 20.815], [1.743, 5.47, 16.97], [6.91, 3.974, 20.522], [5.773, 8.138, 12.622], [6.008, 4.148, 16.731], [1.917, 8.853, 14.854], [6.906, 7.472, 20.528], [3.132, 3.974, 21.923], [9.678, 5.722, 22.283], [8.382, 3.972, 21.911], [0.217, 4.095, 16.676], [-0.047, 0.317, 16.883], [4.429, 5.725, 22.298], [8.321, 9.127, 18.147], [1.986, 5.725, 22.343], [4.536, 4.068, 18.124], [2.664, 7.386, 16.712], [0.021, 7.776, 16.54], [4.431, 9.227, 22.293], [5.792, 5.722, 20.82], [6.142, 8.234, 11.097], [4.399, 5.96, 12.186], [1.766, 5.826, 14.864], [9.152, 0.808, 12.537], [3.425, 9.26, 12.584], [6.855, 5.885, 16.828], [2.708, 7.408, 15.08], [6.071, 9.603, 10.438], [9.34, 7.904, 14.971], [8.876, 8.396, 13.003], [5.641, 10.46, 13.715], [4.897, 9.431, 12.814], [4.396, 2.46, 11.462], [7.763, 10.185, 13.718], [9.067, 5.079, 10.428], [4.844, 10.133, 16.245]]}, "run_times": ["melt and quench of 2 cells with the learned potential PET-MAD, 64 runs (160 atoms): 2,148 to 7,943 s each on 4 vCPUs (AMD EPYC, Intel Xeon).", "r²SCAN relaxation, 126 runs (160 atoms): 101 to 791 s each on 16 vCPUs (AMD EPYC, Intel Xeon).", "HSE06 single point, 4 runs (160 atoms): 426 to 880 s each on 16 vCPUs (AMD EPYC, Intel Xeon)."]}